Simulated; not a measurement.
{"formula": "KZn4(BO3)3", "space_group": "P2/c", "property": "lattice thermal conductivity", "of": {"temperature_K": 300}, "method": {"name": "the phonons' Boltzmann equation with three-phonon, four-phonon and isotope scattering, and wave-like tunnelling between branches, on forces from r²SCAN", "program": "The DFT code, and phono3py 4.13, with our own scripts for the force constants, the four-phonon rates and the isotopes' scattering", "known_error": "In our test of r²SCAN near 300 K on 7 crystals with such strongly damped phonons, it was typically a factor of 1.4 from the measured value, and mostly too low. Our first tests had four-phonon rates from the quartic constants alone. With this record's method, on r²SCAN's or r²SCAN+rVV10's forces from the DFT code, 68 crystals' conductivities near 300 K lay a median of 12% above their measured values, and missed them by a factor of 1.3 on average. Most of those have no molecular ion."}, "notes": ["The conductivity is a mean over directions, for the perfect lattice as it is at 0 K, whether or not that survives to this temperature.", "The force constants were fitted to the forces in 70 randomly displaced supercells, with Born charges found by perturbation theory with r²SCAN.", "The strongest bonds set the cubic forces' share, which says little of a loosely held atom.", "The carriers' medians are weighted by the heat that each mode carries, and that of the free path needn't be the product of the other two. These medians follow whichever modes still carry the heat, so more scattering can raise them.", "Branches are counted from the lowest at each wavevector.", "The phonons' mesh has 135 wavevectors, and a listed mode's share of the heat is that of all its equivalent wavevectors together. The modes nearest Γ also stand for the longer waves that the mesh misses, so their shares, and those of the lowest frequencies, depend on the mesh. The four-phonon rates are sampled at random, so the lifetime and share of a mode that is scattered mostly that way can be far off.", "Tunnelling between branches is in the conductivity, and is left out of the shares of the heat and of the medians.", "An element's sites are numbered in the order in which the structure lists them.", "Wavevectors q are in the reciprocal axes of the conventional cell.", "The remaining notes are on the crystal's structure and ground state.", "The gap in r²SCAN is typically 20 to 30% too narrow, by our tests."], "caution": "Some of these results are doubtful; see the notes after them.", "structure": {"cell": {"a": 6.891, "b": 4.99, "c": 12.508, "beta": 92.81}, "sites": [["K", "2e", 0, 0.2012, 0.25], ["Zn", "4g", 0.208, 0.337, 0.5601], ["Zn", "4g", 0.4881, 0.1515, 0.1231], ["B", "2f", 0.5, 0.6557, 0.25], ["B", "4g", 0.1868, 0.1507, 0.9502], ["O", "2f", 0.5, 0.3793, 0.25], ["O", "4g", 0.039, 0.2497, 0.8882], ["O", "4g", 0.2576, 0.1091, 0.4337], ["O", "4g", 0.2742, 0.2943, 0.0347], ["O", "4g", 0.4072, 0.2066, 0.6674]], "relaxed_in": "r²SCAN", "starting_structure": "a measured one from the Crystallography Open Database"}, "values": {"conductivity_W_per_m_K": 1.0, "conductivity_by_axis_W_per_m_K": {"a": 0.94, "b": 1.3, "c": 0.77}, "principal_conductivities_W_per_m_K": [0.67, 1.1, 1.3], "isotopically_pure_conductivity_W_per_m_K": 1.0, "conductivity_in_100_nm_grains_W_per_m_K": 0.95, "conductivity_by_axis_within_one_100_nm_grain_W_per_m_K": {"a": 0.86, "b": 1.2, "c": 0.73}, "frequency_below_which_heat_is_carried_in_100_nm_grains_cm-1": {"50%": 47, "90%": 166}, "percent_of_heat_by_the_lowest_three_branches_in_100_nm_grains": 51, "lattice_thermal_diffusivity_mm2_per_s": 0.46, "isochoric_heat_capacity_MJ_per_m3_K": 2.21, "heat_carriers": {"median_free_path_nm": 5.9, "median_speed_km_per_s": 1.8, "median_lifetime_ps": 2.9, "percent_of_heat_capacity_that_carries_half_the_heat": 1.1}, "frequency_below_which_heat_is_carried_cm-1": {"50%": 43, "90%": 157}, "percent_of_heat_by_frequency_cm-1": {"0 to 25": 23, "25 to 50": 34, "50 to 75": 13, "75 to 100": 9, "100 to 125": 7, "125 to 150": 3, "150 to 175": 3, "175 to 200": 2, "200 to 225": 1, "225 to 250": 1, "over 250": 5}, "percent_of_heat_by_branch": {"1": 25, "2": 22, "3": 9, "4": 6, "5": 2, "6": 1, "7 to 102": 35}, "modes_that_carry_the_most_heat": [{"branch": 2, "at": "q = (1/5, 1/9, 0)", "equivalent_wavevectors": 4, "frequency_cm-1": 38, "speed_km_per_s": 3.0, "lifetime_ps": 7.0, "percent_of_heat": 5.0}, {"branch": 2, "at": "q = (1/5, 0, 0)", "equivalent_wavevectors": 2, "frequency_cm-1": 22, "speed_km_per_s": 2.0, "lifetime_ps": 20, "percent_of_heat": 4.0}, {"branch": 1, "at": "q = (0, 1/9, 1/3)", "equivalent_wavevectors": 4, "frequency_cm-1": 23, "speed_km_per_s": 1.9, "lifetime_ps": 12, "percent_of_heat": 3.6}, {"branch": 2, "at": "q = (0, 1/9, 0)", "equivalent_wavevectors": 2, "frequency_cm-1": 18, "speed_km_per_s": 2.4, "lifetime_ps": 12, "percent_of_heat": 2.5}, {"branch": 1, "at": "q = (0, 0, 1/3)", "equivalent_wavevectors": 2, "frequency_cm-1": 18, "speed_km_per_s": 2.1, "lifetime_ps": 12, "percent_of_heat": 2.4}, {"branch": 1, "at": "q = (1/5, 1/9, 0)", "equivalent_wavevectors": 4, "frequency_cm-1": 25, "speed_km_per_s": 2.1, "lifetime_ps": 6.8, "percent_of_heat": 2.3}, {"branch": 2, "at": "q = (1/5, 1/9, −1/3)", "equivalent_wavevectors": 4, "frequency_cm-1": 34, "speed_km_per_s": 2.0, "lifetime_ps": 7.6, "percent_of_heat": 2.1}, {"branch": 1, "at": "q = (1/5, 0, 1/3)", "equivalent_wavevectors": 2, "frequency_cm-1": 25, "speed_km_per_s": 1.9, "lifetime_ps": 14, "percent_of_heat": 1.9}], "heat_capacity_weighted_anharmonic_linewidth_percent_of_frequency": 4.8, "cubic_forces_at_classical_thermal_displacements_percent_of_harmonic": 16, "four_phonon_percent_of_heat_carrying_phonons_scattering": 25, "tunnelling_percent_of_conductivity": 41}, "ground_state": {"method": "r²SCAN", "program": "dft", "energy_above_hull_meV_per_atom": 14, "magnetic_order": "none"}, "notes_on_the_results": {"notes": ["The isotopes' scattering is by Tamura's formula, with each atom's density of modes from our own sum over 9,803 wavevectors, in place of phono3py's widths.", "The four-phonon rates are our own sum of the golden rule. Beside the quartic constants, their amplitude has the cubic ones in second order, which cancel much of the quartic term where stiff bonds swing.", "Resonances, which the three-phonon rates already count, are subtracted from the four-phonon ones, and a rate that then falls below zero is set to zero.", "The direction of the lowest principal value lies 31° from c.", "The conductivity along c may not be converged, since the mesh of phonons has no more wavevectors along c than the coarser one that checks it.", "The conductivity would be 25% higher without four-phonon scattering, and unchanged in the relaxation-time approximation.", "Our own correction for the longest sound waves, which phono3py's mesh samples poorly, gives 10% of the conductivity.", "The grains' walls are taken to scatter every phonon. The conductivity in grains includes 0.41 W/(m K) of tunnelling, which was calculated again with the walls' scattering added to the modes' widths. The values by axis within one grain include tunnelling.", "Tunnelling isn't calculated again for the mean values without four-phonon scattering and with one isotope of each element, but is held at 0.41 W/(m K).", "By the fitted force constants, the lowest optical mode at Γ is 45 cm⁻¹, with 49% of its kinetic energy on K, 29% on O (12% on O1) and 19% on Zn (18% on Zn1); and the lowest mode of the waves that double the cell, at q = (0, 0, 1/2), is 27 cm⁻¹, with 57% of its kinetic energy on Zn (29% on Zn1 and 27% on Zn2) and 34% on O. Under 40 cm⁻¹ the fit can be off by tens of cm⁻¹, and can hide a weak instability. A mode can be low because its atoms are heavy, so these shares needn't show which atom is held most loosely.", "At 300 K its phonons are strongly damped. Heat then also shifts their frequencies, which is left out, and can change the value by a third or more.", "A separate calculation of its harmonic spectrum, by frozen waves, found no imaginary mode at its own wavevectors."]}, "run_times": {"this_property": ["Drawing of randomly displaced supercells: 4 s on 4 vCPUs (Intel Xeon).", "r²SCAN single point, 74 runs: from 4 s (102 atoms, 2 k-points) to 48 s (170 atoms, 6 k-points) on 16 vCPUs, summing to 20 min.", "r²SCAN DFPT permittivity and Born charges with their ground state (34 atoms, 24 k-points, further k-points of its own for the field's response): 19 s on 16 vCPUs (AMD EPYC).", "phono3py and our own script, phonon Boltzmann transport with three-phonon scattering and randomly sampled four-phonon processes, after a fit of force constants to given forces (34 atoms, 135 three-phonon q-points): 21 min on 16 vCPUs (AMD EPYC).", "Together these used 11 vCPU-hours."]}}